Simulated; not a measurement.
{"formula": "Hf2RuIr", "space_group": "P4/mmm", "property": "orbital make-up of the electronic states", "method": {"name": "r²SCAN, with Löwdin's projections of the states", "program": "our DFT code", "known_error": "In our tests on 61 crystals, our DFT code and VASP agreed within 0.05 eV on a centre and 1 point on a share nine times in ten, but another choice of orbitals often changes a share by 10 to 60% of itself, and typically moves a centre by 0.1 eV, or by 0.3 for an early metal's d and 0.7 for a metal's p."}, "notes": ["Our DFT code projects the states on free atoms' orbitals, made orthogonal by Löwdin's method, and our own script averages over energy, so counts and shares are approximate.", "A shell's centre is the mean energy of the middle 80% of its filled states, over all its element's atoms, and its marks are the means around their 10% and 90% points. Its count includes its share of the bonds, so a formally empty shell has one too.", "Energies are from the Fermi level, and states are counted down to −12 eV, or −17 for Hf 5d. A shell may have gaps between its marks, so its centre is a mean and needn't be a level. Weight in a distant band can pull a mark far out, and the centre too.", "Densities of states are of both spins, and are converged to about 5%, except beside narrow peaks and in dips. Those at the Fermi level are averaged over about 0.1 eV, so beside a steep edge they take in its tail.", "The rest of the states lies in shells that aren't named, such as most elements' outer s, or in no orbital, as between the atoms. Most metals' empty p shells aren't projected on, so their neighbours' counts and shares take in part of that weight.", "These states are calculated without spin–orbit coupling, which would split Hf 5d and Ir 5d."], "values": {"filled_shells": {"Hf 5d": {"electrons_per_atom": 2.9, "centre_eV": -3.64, "lower_mark_eV": -5.6, "upper_mark_eV": -1.3}, "Ru 4d": {"electrons_per_atom": 7.4, "centre_eV": -3.2, "lower_mark_eV": -4.9, "upper_mark_eV": -2.0}, "Ir 5d": {"electrons_per_atom": 7.9, "centre_eV": -3.8, "lower_mark_eV": -5.4, "upper_mark_eV": -1.8}}, "states_at_the_fermi_level_per_eV_per_atom": 0.53, "mean_states_per_eV_per_atom_in_ranges_from_the_fermi_level": {"−1.5 to 0 eV": 0.29, "−0.3 to 0 eV": 0.43, "0 to 0.3 eV": 0.76, "0 to 1.5 eV": 1.05}, "shares_at_the_fermi_level_percent": {"Hf 5d": 38, "Ru 4d": 28, "Ir 5d": 22, "the rest": 12}, "states_at_the_fermi_level_per_eV_per_atom_of_its_element": {"Hf 5d": 0.4, "Ru 4d": 0.6, "Ir 5d": 0.47}}, "structure": {"cell": {"a": 3.287, "c": 6.339}, "sites": [["Hf", "2g", 0, 0, 0.2499], ["Ru", "1c", 0.5, 0.5, 0], ["Ir", "1d", 0.5, 0.5, 0.5]], "relaxed_in": "r²SCAN", "starting_structure": "a calculated one from the Alexandria database"}, "ground_state": {"method": "r²SCAN", "program": "our DFT code", "energy_above_hull_meV_per_atom": 55, "magnetic_order": "none"}, "notes_on_the_results": {"notes": ["Within 1.5 eV of the Fermi level the density of states, per eV and atom and averaged over about 0.1 eV, is highest (1.28) at +1.25 eV. Within 1.5 eV of the Fermi level it is lowest (0.18) at −0.95 eV."]}, "run_times": {"this_property": ["Our DFT code, r²SCAN single point with density of states (4 atoms, 726 k-points, 4,400-point k-mesh for the density of states): 52 s on 4 vCPUs (Intel Xeon)."]}}